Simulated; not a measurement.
{"series": "The ions of WF4Clₙ, in the gas", "what_changes": "the number of Cl ligands, n", "about": "These values are gathered from the members' own records, and the series may have further members that aren't given here. A pair of members is compared in the methods that have both. The methods disagree on it if two put it in opposite orders, each by more than any stated margin, and it's otherwise too close to tell if one is within that margin. Signs are counted likewise. A percentage is null where the mean size is within the margin. Agreement between methods doesn't show that they're right.", "quantities": [{"quantity": "the vertical ionisation energy, in eV", "methods_and_checks": ["Single points in PySCF, in a triple-zeta basis with diffuse functions (quadruple zeta for CCSD(T)), on ωB97X-D3(BJ) structures, with a shared spin–orbit shift and, unless the value is vertical, zero-point energy. A member may never have been made. The check that follows covers only the members that are marked as within it. On 24 measured vertical ionisation energies of transition metals' compounds (d⁰ and d¹⁰ halides and oxides, metallocenes and two carbonyls), ωB97M-V is off by a mean of 0.22 eV (2.3%), which passes the limit of 5% that was set beforehand, as do its trends."], "members": [{"member": "WF4", "ωB97M-V": 10.1, "PBE0-D3(BJ)": 9.85, "r²SCAN-D4": 9.6, "B2GP-PLYP-D3(BJ)": 9.9, "CCSD(T)": 10.0}, {"member": "WF4Cl", "ωB97M-V": 9.47, "PBE0-D3(BJ)": 9.27, "r²SCAN-D4": 8.9, "B2GP-PLYP-D3(BJ)": 9.13, "CCSD(T)": 9.26}, {"member": "WF4Cl2", "ωB97M-V": 12.55, "PBE0-D3(BJ)": 12.36, "r²SCAN-D4": 11.99, "B2GP-PLYP-D3(BJ)": 12.46, "CCSD(T)": 12.53}], "agreement": {"margin": 0.05, "all methods": {"on_each_member's_sign": {"agree": 3, "disagree": 0}, "on_each_pair's_order": {"agree": 3, "disagree": 0}}, "PBE0-D3(BJ) against ωB97M-V": {"on_each_member's_sign": {"agree": 3, "disagree": 0}, "on_each_pair's_order": {"agree": 3, "disagree": 0}, "mean_difference": -0.213, "mean_absolute_difference_as_percent_of_the_mean_size": 2.0, "mean_absolute_difference_in_changes_between_members_as_percent_of_their_mean_size": 1.9}, "r²SCAN-D4 against ωB97M-V": {"on_each_member's_sign": {"agree": 3, "disagree": 0}, "on_each_pair's_order": {"agree": 3, "disagree": 0}, "mean_difference": -0.543, "mean_absolute_difference_as_percent_of_the_mean_size": 5.1, "mean_absolute_difference_in_changes_between_members_as_percent_of_their_mean_size": 2.3}, "B2GP-PLYP-D3(BJ) against ωB97M-V": {"on_each_member's_sign": {"agree": 3, "disagree": 0}, "on_each_pair's_order": {"agree": 3, "disagree": 0}, "mean_difference": -0.21, "mean_absolute_difference_as_percent_of_the_mean_size": 2.0, "mean_absolute_difference_in_changes_between_members_as_percent_of_their_mean_size": 8.1}, "CCSD(T) against ωB97M-V": {"on_each_member's_sign": {"agree": 3, "disagree": 0}, "on_each_pair's_order": {"agree": 3, "disagree": 0}, "mean_difference": -0.11, "mean_absolute_difference_as_percent_of_the_mean_size": 1.0, "mean_absolute_difference_in_changes_between_members_as_percent_of_their_mean_size": 6.2}}}, {"quantity": "the adiabatic ionisation energy, in eV", "methods_and_checks": ["Single points in PySCF, in a triple-zeta basis with diffuse functions (quadruple zeta for CCSD(T)), on ωB97X-D3(BJ) structures, with a shared spin–orbit shift and, unless the value is vertical, zero-point energy. A member may never have been made. Each ion has the lowest form that any start reached. Other isomers weren't searched for, and may lie lower. The check that follows covers only the members that are marked as within it. On 23 measured adiabatic ionisation energies of transition metals' compounds (small oxides, carbonyls, Cp compounds and three monofluorides), ωB97M-V is off by a mean of 0.22 eV (2.9%), which passes the limit of 5% that was set beforehand, as do its trends."], "members": [{"member": "WF4", "ωB97M-V": 9.06, "PBE0-D3(BJ)": 8.81, "r²SCAN-D4": 8.69, "B2GP-PLYP-D3(BJ)": 8.96, "CCSD(T)": 9.1}, {"member": "WF4Cl", "ωB97M-V": 9.0, "PBE0-D3(BJ)": 8.81, "r²SCAN-D4": 8.52, "B2GP-PLYP-D3(BJ)": 8.77, "CCSD(T)": 8.9}, {"member": "WF4Cl2", "ωB97M-V": 11.18, "PBE0-D3(BJ)": 11.07, "r²SCAN-D4": 11.04, "B2GP-PLYP-D3(BJ)": 11.2, "CCSD(T)": 11.27}], "agreement": {"margin": 0.05, "all methods": {"on_each_member's_sign": {"agree": 3, "disagree": 0}, "on_each_pair's_order": {"agree": 2, "disagree": 0, "too_close_to_tell": 1}}, "PBE0-D3(BJ) against ωB97M-V": {"on_each_member's_sign": {"agree": 3, "disagree": 0}, "on_each_pair's_order": {"agree": 2, "disagree": 0, "too_close_to_tell": 1}, "mean_difference": -0.183, "mean_absolute_difference_as_percent_of_the_mean_size": 1.9, "mean_absolute_difference_in_changes_between_members_as_percent_of_their_mean_size": 6.4}, "r²SCAN-D4 against ωB97M-V": {"on_each_member's_sign": {"agree": 3, "disagree": 0}, "on_each_pair's_order": {"agree": 3, "disagree": 0}, "mean_difference": -0.33, "mean_absolute_difference_as_percent_of_the_mean_size": 3.4, "mean_absolute_difference_in_changes_between_members_as_percent_of_their_mean_size": 15.6}, "B2GP-PLYP-D3(BJ) against ωB97M-V": {"on_each_member's_sign": {"agree": 3, "disagree": 0}, "on_each_pair's_order": {"agree": 3, "disagree": 0}, "mean_difference": -0.103, "mean_absolute_difference_as_percent_of_the_mean_size": 1.2, "mean_absolute_difference_in_changes_between_members_as_percent_of_their_mean_size": 11.5}, "CCSD(T) against ωB97M-V": {"on_each_member's_sign": {"agree": 3, "disagree": 0}, "on_each_pair's_order": {"agree": 3, "disagree": 0}, "mean_difference": 0.01, "mean_absolute_difference_as_percent_of_the_mean_size": 0.8, "mean_absolute_difference_in_changes_between_members_as_percent_of_their_mean_size": 8.7}}}, {"quantity": "the adiabatic electron affinity, in eV", "methods_and_checks": ["Single points in PySCF, in a triple-zeta basis with diffuse functions (quadruple zeta for CCSD(T)), on ωB97X-D3(BJ) structures, with a shared spin–orbit shift and, unless the value is vertical, zero-point energy. A member may never have been made. Each ion has the lowest form that any start reached. Other isomers weren't searched for, and may lie lower. The check that follows covers only the members that are marked as within it. On 36 measured adiabatic electron affinities of transition metals' compounds (mostly oxides and carbonyls, with only two halides), ωB97M-V is off by a mean of 0.20 eV (9.8%), which passes the limit of 12% that was set beforehand, as do its trends."], "members": [{"member": "WF4", "ωB97M-V": 2.03, "PBE0-D3(BJ)": 1.99, "r²SCAN-D4": 1.92, "B2GP-PLYP-D3(BJ)": 1.99, "CCSD(T)": 2.05}, {"member": "WF4Cl", "ωB97M-V": 2.68, "PBE0-D3(BJ)": 2.49, "r²SCAN-D4": 2.26, "B2GP-PLYP-D3(BJ)": 2.53, "CCSD(T)": 2.66}, {"member": "WF4Cl2", "ωB97M-V": 3.85, "PBE0-D3(BJ)": 3.55, "r²SCAN-D4": 3.25, "B2GP-PLYP-D3(BJ)": 3.57, "CCSD(T)": 3.74}], "agreement": {"margin": 0.05, "all methods": {"on_each_member's_sign": {"agree": 3, "disagree": 0}, "on_each_pair's_order": {"agree": 3, "disagree": 0}}, "PBE0-D3(BJ) against ωB97M-V": {"on_each_member's_sign": {"agree": 3, "disagree": 0}, "on_each_pair's_order": {"agree": 3, "disagree": 0}, "mean_difference": -0.177, "mean_absolute_difference_as_percent_of_the_mean_size": 6.2, "mean_absolute_difference_in_changes_between_members_as_percent_of_their_mean_size": 14.3}, "r²SCAN-D4 against ωB97M-V": {"on_each_member's_sign": {"agree": 3, "disagree": 0}, "on_each_pair's_order": {"agree": 3, "disagree": 0}, "mean_difference": -0.377, "mean_absolute_difference_as_percent_of_the_mean_size": 13.2, "mean_absolute_difference_in_changes_between_members_as_percent_of_their_mean_size": 26.9}, "B2GP-PLYP-D3(BJ) against ωB97M-V": {"on_each_member's_sign": {"agree": 3, "disagree": 0}, "on_each_pair's_order": {"agree": 3, "disagree": 0}, "mean_difference": -0.157, "mean_absolute_difference_as_percent_of_the_mean_size": 5.5, "mean_absolute_difference_in_changes_between_members_as_percent_of_their_mean_size": 13.2}, "CCSD(T) against ωB97M-V": {"on_each_member's_sign": {"agree": 3, "disagree": 0}, "on_each_pair's_order": {"agree": 3, "disagree": 0}, "mean_difference": -0.0367, "mean_absolute_difference_as_percent_of_the_mean_size": 1.8, "mean_absolute_difference_in_changes_between_members_as_percent_of_their_mean_size": 7.1}}}, {"quantity": "the peak of the total cross section for ionisation by electrons, in Å²", "methods_and_checks": ["The binary-encounter-Bethe (BEB) model, on PySCF's Hartree–Fock orbitals with its threshold moved to DFT's ionisation energy, or on G₀W₀'s levels from ωB97X-D3(BJ). Both have core potentials beyond Ne. On 1 measured peak cross section of a transition metal's compound, BEB on Hartree–Fock's levels is off by 0.30 Å² (2.0%), but that is too few to judge."], "members": [{"member": "WF4", "BEB on Hartree–Fock's levels": 7.43, "BEB on G₀W₀'s levels": 9.02}, {"member": "WF4Cl", "BEB on Hartree–Fock's levels": 9.73, "BEB on G₀W₀'s levels": 11.9}, {"member": "WF4Cl2", "BEB on Hartree–Fock's levels": 12.3, "BEB on G₀W₀'s levels": 14.8}], "agreement": {"BEB on G₀W₀'s levels against BEB on Hartree–Fock's levels": {"on_each_member's_sign": {"agree": 3, "disagree": 0}, "on_each_pair's_order": {"agree": 3, "disagree": 0}, "mean_difference": 2.09, "mean_absolute_difference_as_percent_of_the_mean_size": 21.2, "mean_absolute_difference_in_changes_between_members_as_percent_of_their_mean_size": 18.7}}}, {"quantity": "the mean static electronic polarisability, in Å³", "methods_and_checks": ["ωB97M-V without its VV10 term, in PySCF, with all electrons in x2c-TZVPPall and diffuse functions. The polarisability is the electronic part alone, from the dipole in small static fields. The check that follows covers only the members that are marked as within it. On 16 measured polarisabilities (of hydrides, halides, three metallocenes and OsO4), ωB97M-V is off by a mean of 0.31 Å³ (3.6%), which passes the limit of 6% that was set beforehand, as do its trends."], "members": [{"member": "WF4", "ωB97M-V": 6.34}, {"member": "WF4Cl", "ωB97M-V": 8.29}, {"member": "WF4Cl2", "ωB97M-V": 11.8}]}]}